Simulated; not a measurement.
{"formula": "Tm2ReC2", "space_group": "Pnma", "property": "relaxed structure and formation energy", "method": {"name": "r²SCAN", "program": "our DFT code", "known_error": "On compounds of trivalent lanthanides with 4f in the core in our tests, it missed measured volumes by 1.5% and five formation enthalpies by 0.1 eV per atom on average. Its competing phases and elements may have used any of our builds. Put on one zero, their energies agreed within 0.13 meV per atom in nine of ten, but about one magnetic run in fifty ended in another state."}, "notes": ["A learned potential took the relaxation's first steps, and DFT finished it. No distortion of lower symmetry was looked for, except any that an order of spins or orbitals brings, so the crystal may be unstable against one.", "The values with spin–orbit coupling rest on a further run, with no atom moved. All the others leave it out. In our tests on six compounds, our DFT code and VASP differed by 0.01 eV per atom on average in the coupling's effect on the formation energy. The coupling's change in the states at the Fermi level is from a coarse mesh of k-points, which in our tests left it up to 0.06 per eV per atom off.", "The hull is built from a list of measured and predicted phases of these elements, in the same method. Most of those were relaxed by a learned potential and then loosely by DFT, which in a few left the potential's cell as it was.", "The states at the Fermi level are averaged over about 0.1 eV.", "A label such as Tm1 counts that element's sites, in the structure's order.", "Our list of phases has no other structure of this formula, so none was compared.", "Tm is calculated as trivalent, with its 4f electrons held in the core, so their moment and levels are left out. Its PAW file is pslibrary's, regenerated with an added f projector that was set by agreement with VASP.", "Holding 4f in the core leaves false steps in formation energy from one lanthanide to the next. The energy above the hull mostly cancels these steps. A frozen 4f shell overstates the lanthanides' contraction.", "Its values with spin–orbit coupling are our DFT code's without it, plus the changes that VASP finds in r²SCAN, since our DFT code can't add it with our PAW files that hold 4f electrons in the core."], "values": {"formation_energy_eV_per_atom": -0.621, "energy_above_hull_meV_per_atom": 0, "band_gap_eV": 0.0, "states_at_fermi_level_per_eV_per_atom": 0.35, "unenhanced_sommerfeld_coefficient_mJ_per_K2_per_mol_of_atoms": 0.82, "density_g_per_cm3": 11.55, "volume_Å3_per_atom": 15.76, "magnetic_order_without_4f_moments": "none", "formation_energy_with_spin_orbit_eV_per_atom": -0.605, "band_gap_with_spin_orbit_eV": 0.0, "states_at_fermi_level_with_spin_orbit_per_eV_per_atom": 0.36, "dimensions_of_bonding": 3, "is_polar": false, "nearest_neighbours_Å": {"Re–C": 1.91, "Tm–C": 2.45}, "neighbours": {"Tm1": "4 C (1 at 2.47, 2 at 2.52 and 1 at 2.63 Å), 5 Re (2 at 3.10, 2 at 3.32 and 1 at 3.58 Å) and 8 Tm at 3.30 to 3.60 Å", "Tm2": "5 C at 2.45 to 2.52 Å, 4 Re (1 at 3.03, 1 at 3.06 and 2 at 3.18 Å) and 8 Tm at 3.44 to 3.60 Å [1 more Re at 3.57 Å]", "Re": "3 C (1 at 1.91, 1 at 1.95 and 1 at 2.04 Å) and 8 Tm at 3.03 to 3.32 Å", "C1": "1 Re at 1.91 Å and 5 Tm at 2.47 to 2.63 Å", "C2": "2 Re at 1.95 and 2.04 Å (172° apart) and 4 Tm (1 at 2.45, 1 at 2.50 and 2 at 2.52 Å)"}, "shortest_distances_of_other_pairs_Å": {"Re–Re": 3.97}, "lowest_mixture_of_other_formulas": [{"formula": "Tm3ReC3", "space_group": "Cmcm", "share_of_atoms": 0.778, "formation_energy_eV_per_atom": -0.609, "structure_is_from": "Alexandria"}, {"formula": "Tm2Re2C3", "space_group": "C2/m", "share_of_atoms": 0.156, "formation_energy_eV_per_atom": -0.498, "structure_is_from": "Alexandria"}, {"formula": "TmRe2", "space_group": "P6_3/mmc", "share_of_atoms": 0.067, "formation_energy_eV_per_atom": -0.342, "structure_is_from": "the Materials Project"}], "energy_above_that_mixture_meV_per_atom": -48}, "structure": {"cell": {"a": 6.48, "b": 5.009, "c": 9.709}, "sites": [["Tm", "4c", 0.0354, 0.25, 0.2168], ["Tm", "4c", 0.1772, 0.25, 0.5577], ["Re", "4c", 0.2174, 0.25, 0.8684], ["C", "4c", 0.3251, 0.25, 0.0521], ["C", "4c", 0.4494, 0.25, 0.7409]], "relaxed_in": "r²SCAN", "before_relaxation": {"source": "a calculated one from the Materials Project", "space_group": "Pnma", "cell": {"a": 6.517, "b": 5.036, "c": 9.729}, "sites": [["Tm", "4c", 0.0312, 0.25, 0.2181], ["Tm", "4c", 0.1822, 0.25, 0.556], ["Re", "4c", 0.2238, 0.25, 0.8675], ["C", "4c", 0.3269, 0.25, 0.054], ["C", "4c", 0.458, 0.25, 0.7402]]}}, "notes_on_the_results": {"notes": ["Through its 4 C, Tm1 shares edges with 4 Tm, and corners with 6 Tm (Tm–C–Tm 81 to 168°) and 6 Re. Through its 5 C, Tm2 shares edges with 6 Tm and 2 Re, and corners with 6 Tm (Tm–C–Tm 84 to 177°) and 3 Re. Through its 3 C, Re shares edges with 2 Tm, and corners with 9 Tm and 2 Re (Re–C–Re 172°).", "The formation energy is relative to hcp Tm (taken without spin, though weak 5d moments would lower that metal by about 25 meV per atom in r²SCAN with 4f frozen), hcp Re and graphite.", "The relaxed crystal is itself among the listed phases, one from the Materials Project, and the Materials Project or the COD lists a sample in its space group.", "No lower state came from starting with parallel spins."]}, "run_times": {"relaxation_and_ground_state": ["The learned potential PET-OMat, first guess at the structure, which DFT may not use (20 atoms): 11 s on 4 vCPUs (AMD EPYC).", "Our DFT code, r²SCAN single point, 2 runs (20 atoms): 17 s (108 k-points, light settings) and 32 s (36 k-points, spin-polarised) on 4 vCPUs (AMD EPYC).", "Our DFT code, r²SCAN single point, 3 runs (20 atoms): from 16 s (108 k-points, spin-polarised, light settings) to 20 s (288 k-points) on 16 vCPUs (AMD EPYC), summing to 53 s.", "Our DFT code, r²SCAN relaxation (20 atoms, 120 k-points, 6 steps): 24 s on 16 vCPUs (AMD EPYC).", "Our DFT code, r²SCAN single point with band energies (20 atoms, 144 k-points, bands at 162 k-points): 24 s on 16 vCPUs (AMD EPYC)."]}}